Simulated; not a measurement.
{"material": "amorphous SiO₂/largely crystalline HfO₂ with an oxide layer of 50% Dy and 50% Li", "family": "dipole layers between amorphous silica and largely crystalline hafnia", "design": {"dopant": "Li", "codopant": "Dy", "share": 50}, "added_cations_1e14_per_cm2": {"Dy": 3.63, "Li": 3.63}, "method": "Learned potentials made this structure. NEP89 quenched the two films, and PET-MAD relaxed them, and then, with every mass set to 25 u, melted the middle of the stack at 5000 K, held it at 3200 K for 4.5 ps, cooled it to 1400 K in 9 ps and then to 100 K, and relaxed it. r²SCAN in our DFT code at 500 eV (PAW, Γ point, dipole correction) then relaxed it for up to 12 steps, towards 0.12 eV/Å. Atoms tagged 0 stayed where the potentials put them, and those tagged 2 moved as one body. The undoped stacks' and crystalline oxides' values were calculated beforehand in our DFT code, with the same PAW files. A threshold shift is the vacuum step of a blank, which is the same stack with a layer of HfO₂, less this stack's. The learned potential is poor for open 4f shells, so it melted Y in place of Dy, and only the DFT relaxation tells the two apart. There Dy is trivalent, with its 4f electrons held in the core, so their levels are left out of the gap.", "check_against_measurements": "This method missed its check: for six elements, differences between mean shifts were 0.32 V off, where 0.25 was allowed and predicting no change gives 0.44. That supports a large change's direction, and not its size. The other quantities are unchecked. Measured with Dy alone, in other stacks: about −0.25 V from a 1 nm cap, of which an unknown share reached the interface (Van Elshocht et al., Journal of Vacuum Science and Technology B 27, 209, 2009). No measured shift was compared for Li.", "limits": "There is no silicon channel, gate metal or fixed charge, and the layer was put at the interface by hand. The potentials have no explicit long-range electrostatics. PET-MAD's energies favour large dipoles more than r²SCAN's do, so it probably exaggerates differences between layers. The slab's free faces can set its gap. The melt's height is fixed by an assumed volume for each oxide, which the added thickness mostly repeats.", "note": "This is one small glass. Its step scatters from glass to glass by 0.6 to 1.2 V, depending on the layer, so only the mean of many is a prediction. A state's shares are as our DFT code divides it among the atoms, and another division would give other shares.", "caution": "Some of these results are doubtful; see the notes after them.", "zero_of_the_shifts": "The blank only adds HfO₂ to HfO₂, which should shift nothing, yet its vacuum step lies 0.26 ± 0.05 V from that of the stack with no layer, for an unknown cause. So the zero of these shifts is unsure by about that much, and those from the blank were mostly more negative than the measured ones.", "threshold_shift_of_all_cells_V": {"mean": -0.614, "standard_error": 0.071, "cells": 128, "mean_from_the_stack_with_no_layer": -0.349}, "r2SCAN": {"vacuum_step_hafnia_less_silica_eV": -1.095, "slab_gap_eV": 4.194, "highest_filled_state_shares": {"O": 0.95, "Si": 0.01, "Hf": 0.03, "Li": 0.0, "Dy": 0.01}, "lowest_empty_state_shares": {"O": 0.39, "Si": 0.0, "Hf": 0.61, "Li": 0.0, "Dy": 0.0}, "threshold_shift_V": 0.548, "largest_force_left_eV_per_angstrom": 0.106, "dopants": {"Dy": {"effective_coordination_number": 4.88, "oxygen_bond_angstrom": 2.236, "share_of_its_oxygens_on_Si": 0.4, "share_of_its_oxygens_on_Hf": 0.6}, "Li": {"effective_coordination_number": 3.08, "oxygen_bond_angstrom": 1.982, "share_of_its_oxygens_on_Si": 0.38, "share_of_its_oxygens_on_Hf": 0.69}}, "Si_O_Si_bridges": 43, "oxygens_on_one_Si": 10, "O_O_bonds": 0}, "structure_from_the_learned_potentials": {"cell_angstrom": [10.5, 10.5, 28.0], "elements": "O O Si Si O O O O O Si O O O Si Si Si O O Si O Si O O Si O Si O Si O O O O O O O Si Si O Si O Si Si Si O O O Si Si O Si O O O O Si O O Si O O O O O O Si O O O O O Si O Hf O O O O Hf Hf Hf O O O O O Hf O Hf O Hf O O O O Hf Hf O O Hf O O O Hf Hf Hf O O O O Hf O O Hf O O Hf Hf O O O O O O O O Hf O Hf O O O O Hf O O O Hf Hf O Hf O O Hf O O Li Li Li O O O O Dy O Dy O O Li Dy Dy", "tags": "0101110001010011111010110011101101100000001000010100000110111011010100112212122211112121211122221212111212221122211211221221111211121221222112121111111111111111", "positions_angstrom": [[4.548, 9.423, 6.108], [9.848, 3.446, 9.199], [1.286, 8.733, 8.717], [0.332, 2.23, 9.663], [5.692, 2.508, 12.66], [3.856, 1.744, 10.777], [8.358, 1.677, 8.278], [8.595, 7.397, 7.572], [8.01, 4.345, 7.384], [4.689, 5.572, 9.965], [7.079, 8.586, 5.619], [1.469, 0.453, 12.22], [4.397, 6.359, 8.495], [4.321, 5.8, 6.999], [3.085, 6.378, 12.732], [4.324, 1.765, 12.344], [8.88, 8.925, 9.663], [6.209, 5.894, 10.404], [8.115, 6.356, 13.871], [0.946, 1.65, 8.261], [9.353, 7.495, 8.988], [2.76, 8.645, 8.03], [5.991, 1.54, 9.509], [5.299, 6.737, 15.018], [8.089, 6.135, 5.392], [7.242, 4.876, 6.039], [5.274, 8.362, 14.77], [4.574, 2.378, 9.494], [7.497, 10.461, 11.686], [6.336, 0.711, 5.137], [3.737, 5.931, 11.256], [0.207, 2.499, 13.296], [6.229, 2.314, 7.176], [8.084, 5.666, 12.373], [2.928, 2.48, 13.016], [0.662, 1.818, 6.65], [0.393, 9.435, 6.043], [3.767, 2.085, 8.11], [6.037, 2.273, 5.578], [2.039, 2.406, 6.074], [8.977, 3.139, 7.847], [6.831, 1.205, 8.177], [0.443, 10.252, 11.151], [0.237, 0.528, 5.744], [6.647, 10.227, 7.555], [4.456, 2.57, 5.437], [3.451, 2.866, 6.693], [8.379, 9.217, 11.218], [1.895, 8.942, 5.601], [1.441, 2.157, 12.364], [9.952, 2.892, 6.565], [6.951, 3.549, 5.067], [3.434, 4.455, 6.975], [9.718, 8.455, 5.449], [8.378, 7.651, 5.984], [4.672, 3.983, 9.65], [10.123, 0.962, 10.432], [3.227, 8.516, 6.456], [8.496, 7.901, 13.91], [9.26, 5.626, 14.751], [4.384, 0.211, 12.841], [3.613, 6.975, 6.128], [1.329, 2.763, 10.833], [7.327, 7.974, 11.457], [6.135, 9.835, 6.058], [8.779, 6.33, 9.951], [0.512, 7.299, 8.894], [6.64, 6.048, 14.456], [0.296, 9.447, 7.656], [5.799, 5.492, 6.433], [7.582, 6.406, 11.037], [9.887, 9.297, 11.918], [1.575, 0.149, 21.404], [5.41, 8.904, 20.924], [7.046, 7.033, 19.191], [0.206, 0.153, 22.876], [9.831, 5.652, 17.69], [9.412, 1.899, 22.504], [1.574, 7.149, 21.402], [9.412, 8.898, 22.506], [2.273, 8.724, 17.597], [9.088, 0.459, 14.366], [7.43, 0.159, 19.304], [6.27, 0.976, 15.014], [5.455, 7.152, 22.882], [5.6, 9.892, 16.049], [8.266, 0.149, 22.932], [2.784, 5.401, 18.801], [2.687, 1.899, 21.12], [5.923, 5.497, 18.304], [2.061, 3.556, 19.344], [5.889, 1.859, 17.56], [0.207, 7.152, 22.877], [8.266, 3.65, 22.931], [4.159, 8.898, 22.508], [6.823, 7.15, 21.409], [4.42, 4.131, 18.507], [0.159, 5.405, 20.919], [1.978, 0.167, 17.014], [7.935, 1.9, 21.12], [1.832, 5.509, 13.285], [4.263, 6.788, 18.993], [6.193, 2.917, 15.789], [1.574, 3.65, 21.403], [3.694, 8.732, 19.012], [8.266, 7.148, 22.933], [5.455, 0.151, 22.881], [7.935, 5.4, 21.119], [0.616, 7.874, 15.54], [3.569, 2.255, 18.951], [7.937, 8.899, 21.12], [5.455, 3.651, 22.883], [4.159, 5.399, 22.509], [0.439, 3.612, 15.794], [7.031, 3.823, 19.354], [4.16, 1.898, 22.509], [10.327, 1.73, 15.265], [2.846, 0.255, 19.125], [0.16, 8.904, 20.92], [5.409, 5.404, 20.925], [2.109, 5.698, 16.977], [0.206, 3.651, 22.875], [3.014, 3.65, 22.931], [3.65, 10.283, 15.83], [4.372, 3.399, 15.344], [7.569, 2.065, 18.609], [5.262, 9.337, 18.026], [6.824, 0.148, 21.409], [1.621, 7.008, 19.323], [8.913, 2.457, 17.274], [7.423, 9.163, 16.617], [3.014, 0.149, 22.931], [0.648, 7.239, 17.418], [0.159, 1.904, 20.918], [2.688, 8.9, 21.116], [1.644, 0.871, 14.988], [9.411, 5.399, 22.505], [6.823, 3.65, 21.409], [5.408, 1.905, 20.925], [9.116, 4.379, 16.32], [9.549, 8.394, 17.958], [3.014, 7.149, 22.93], [7.724, 8.818, 18.531], [2.687, 5.4, 21.118], [0.025, 0.277, 16.774], [0.352, 6.602, 14.063], [9.305, 5.498, 19.508], [3.472, 1.717, 15.362], [2.781, 2.026, 17.215], [8.043, 3.083, 14.824], [1.409, 9.493, 10.115], [4.088, 6.094, 14.082], [2.764, 9.721, 13.818], [5.179, 6.364, 16.58], [2.47, 4.463, 15.143], [2.769, 7.941, 12.692], [7.043, 4.493, 16.886], [5.846, 9.52, 12.258], [9.307, 9.13, 15.49], [7.631, 1.614, 13.19]]}, "structure_after_r2SCAN": {"cell_angstrom": [10.5, 10.5, 28.0], "elements": "O O Si Si O O O O O Si O O O Si Si Si O O Si O Si O O Si O Si O Si O O O O O O O Si Si O Si O Si Si Si O O O Si Si O Si O O O O Si O O Si O O O O O O Si O O O O O Si O Hf O O O O Hf Hf Hf O O O O O Hf O Hf O Hf O O O O Hf Hf O O Hf O O O Hf Hf Hf O O O O Hf O O Hf O O Hf Hf O O O O O O O O Hf O Hf O O O O Hf O O O Hf Hf O Hf O O Hf O O Li Li Li O O O O Dy O Dy O O Li Dy Dy", "tags": "0101110001010011111010110011101101100000001000010100000110111011010100112212122211112121211122221212111212221122211211221221111211121221222112121111111111111111", "positions_angstrom": [[4.548, 9.423, 6.108], [9.846, 3.445, 9.2], [1.286, 8.733, 8.717], [0.342, 2.238, 9.661], [5.727, 2.474, 12.568], [3.845, 1.706, 10.76], [8.358, 1.677, 8.278], [8.595, 7.397, 7.572], [8.01, 4.345, 7.384], [4.716, 5.543, 9.927], [7.079, 8.586, 5.619], [1.499, 0.44, 12.202], [4.397, 6.359, 8.495], [4.321, 5.8, 6.999], [3.101, 6.366, 12.646], [4.348, 1.73, 12.316], [8.913, 8.904, 9.666], [6.25, 5.81, 10.336], [8.179, 6.398, 13.729], [0.946, 1.65, 8.261], [9.366, 7.485, 8.975], [2.76, 8.645, 8.03], [5.994, 1.531, 9.508], [5.346, 6.761, 14.873], [8.089, 6.135, 5.392], [7.242, 4.876, 6.039], [5.272, 8.38, 14.56], [4.571, 2.358, 9.492], [7.498, 10.406, 11.663], [6.336, 0.711, 5.137], [3.778, 5.926, 11.199], [0.239, 2.511, 13.238], [6.229, 2.314, 7.176], [8.158, 5.631, 12.278], [2.961, 2.468, 13.0], [0.662, 1.818, 6.65], [0.393, 9.435, 6.043], [3.767, 2.085, 8.11], [6.037, 2.273, 5.578], [2.039, 2.406, 6.074], [8.977, 3.139, 7.847], [6.831, 1.205, 8.177], [0.453, 10.261, 11.142], [0.237, 0.528, 5.744], [6.647, 10.227, 7.555], [4.456, 2.57, 5.437], [3.451, 2.866, 6.693], [8.392, 9.165, 11.22], [1.895, 8.942, 5.601], [1.477, 2.138, 12.332], [9.952, 2.892, 6.565], [6.951, 3.549, 5.067], [3.434, 4.455, 6.975], [9.718, 8.455, 5.449], [8.378, 7.651, 5.984], [4.671, 3.958, 9.625], [10.124, 0.979, 10.442], [3.227, 8.516, 6.456], [8.54, 7.949, 13.719], [9.364, 5.744, 14.619], [4.384, 0.188, 12.832], [3.613, 6.975, 6.128], [1.369, 2.754, 10.805], [7.326, 7.919, 11.369], [6.135, 9.835, 6.058], [8.803, 6.28, 9.879], [0.512, 7.299, 8.894], [6.697, 6.107, 14.296], [0.296, 9.447, 7.656], [5.799, 5.492, 6.433], [7.607, 6.358, 10.956], [9.909, 9.296, 11.906], [1.885, 0.172, 21.168], [5.719, 8.926, 20.689], [7.281, 7.06, 18.974], [0.516, 0.175, 22.641], [10.006, 5.687, 17.475], [9.722, 1.921, 22.269], [1.884, 7.172, 21.167], [9.722, 8.92, 22.271], [2.435, 8.758, 17.405], [9.131, 0.506, 14.28], [7.646, 0.169, 19.06], [6.407, 1.028, 14.906], [5.765, 7.175, 22.647], [5.713, 9.895, 15.821], [8.576, 0.171, 22.697], [2.97, 5.419, 18.561], [2.996, 1.922, 20.885], [6.108, 5.548, 18.157], [2.302, 3.585, 19.116], [5.901, 1.944, 17.476], [0.517, 7.174, 22.642], [8.576, 3.672, 22.696], [4.469, 8.92, 22.272], [7.133, 7.172, 21.173], [4.624, 4.185, 18.305], [0.469, 5.427, 20.684], [2.071, 0.216, 16.912], [8.244, 1.922, 20.885], [1.878, 5.444, 13.174], [4.445, 6.828, 18.843], [6.303, 2.973, 15.632], [1.884, 3.672, 21.168], [3.898, 8.756, 18.784], [8.576, 7.171, 22.698], [5.765, 0.174, 22.646], [8.245, 5.423, 20.884], [0.846, 7.978, 15.295], [3.839, 2.276, 18.667], [8.247, 8.921, 20.885], [5.765, 3.674, 22.647], [4.468, 5.421, 22.273], [0.503, 3.619, 15.678], [7.288, 3.865, 19.129], [4.469, 1.92, 22.274], [10.366, 1.731, 15.215], [3.058, 0.286, 18.924], [0.47, 8.926, 20.685], [5.718, 5.426, 20.69], [2.264, 5.716, 16.741], [0.516, 3.673, 22.64], [3.324, 3.672, 22.696], [3.774, 10.338, 15.733], [4.494, 3.411, 15.18], [7.673, 2.07, 18.405], [5.479, 9.35, 17.813], [7.134, 0.171, 21.174], [1.81, 7.022, 19.08], [8.895, 2.434, 16.959], [7.54, 9.136, 16.344], [3.324, 0.171, 22.696], [0.845, 7.273, 17.18], [0.469, 1.926, 20.683], [2.998, 8.922, 20.881], [1.674, 0.811, 14.9], [9.721, 5.422, 22.27], [7.133, 3.672, 21.173], [5.718, 1.927, 20.689], [9.208, 4.458, 16.125], [9.687, 8.388, 17.647], [3.323, 7.171, 22.695], [7.869, 8.837, 18.255], [2.996, 5.422, 20.883], [0.108, 0.325, 16.74], [0.496, 6.652, 13.85], [9.565, 5.512, 19.296], [3.586, 1.705, 15.192], [2.908, 2.082, 17.005], [8.081, 3.214, 14.586], [1.414, 9.513, 10.098], [4.12, 6.099, 13.98], [2.779, 9.627, 13.816], [5.292, 6.436, 16.444], [2.539, 4.382, 14.98], [2.69, 7.903, 12.582], [7.162, 4.564, 16.698], [5.837, 9.532, 12.182], [9.446, 9.131, 15.282], [7.729, 1.669, 13.047]]}, "notes_on_the_results": {"known_limit": "Where our DFT code holds a lanthanide's 4f shell in the core, it uses pslibrary's PAW files with an added f projector. That projector was set by agreement with VASP, so a repeat in VASP isn't wholly independent. "}, "run_times": ["melt and quench of 2 cells with the learned potential PET-MAD, 64 runs (160 atoms): 2,082 to 7,195 s each on 4 vCPUs (AMD EPYC, Intel Xeon).", "r²SCAN relaxation in our DFT code, 128 runs (160 atoms): 103 to 866 s each on 16 vCPUs (AMD EPYC, Intel Xeon).", "HSE06 single point in our DFT code, 4 runs (160 atoms): 633 to 886 s each on 16 vCPUs (AMD EPYC, Intel Xeon)."]}